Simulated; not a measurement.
{"formula": "Pd5GaAl2", "space_group": "Pbam", "property": "relaxed structure and formation energy", "method": {"name": "r²SCAN", "program": "dft", "known_error": "On alloys and other crystals with few anions or none in our tests, it missed measured formation enthalpies by 0.05 eV per atom and volumes by 1.5% on average. Its competing phases and elements may have used any of our builds. Put on one zero, their energies agreed within 0.13 meV per atom in nine of ten, but about one magnetic run in fifty ended in another state."}, "notes": ["A learned potential took the relaxation's first steps, and DFT finished it. No distortion of lower symmetry was looked for, except any that an order of spins or orbitals brings, so the crystal may be unstable against one.", "The hull is built from a list of measured and predicted phases of these elements, in the same method. Most of those were relaxed by a learned potential and then loosely by DFT, which in a few left the potential's cell as it was.", "In our tests the cohesive energies of 22 transition metals missed by 0.4 eV per atom on average, and a compound carries its elements' errors in proportion.", "The states at the Fermi level are averaged over about 0.1 eV.", "A label such as Pd1 counts that element's sites, in the structure's order.", "The formation energy is relative to fcc Pd (ferromagnetic in r²SCAN, unlike the real metal; the moments lower that metal by about 10 meV per Pd atom), α-Ga and fcc Al.", "Our list of phases has no other structure of this formula, so none was compared."], "values": {"formation_energy_eV_per_atom": -0.779, "energy_above_hull_meV_per_atom": 6, "cohesive_energy_eV_per_atom": 4.59, "band_gap_eV": 0.0, "states_at_fermi_level_per_eV_per_atom": 0.38, "unenhanced_sommerfeld_coefficient_mJ_per_K2_per_mol_of_atoms": 0.89, "density_g_per_cm3": 9.47, "volume_Å3_per_atom": 14.37, "magnetic_order": "none", "dimensions_of_bonding": 3, "is_polar": false, "nearest_neighbours_Å": {"Pd–Ga": 2.51, "Pd–Al": 2.58}, "neighbours": {"Pd1": "4 Al at 2.67 Å, 2 Ga at 2.71 Å and 6 Pd (4 at 2.85 and 2 at 2.86 Å) [cuboctahedron]", "Pd2": "1 Ga at 2.51 Å, 4 Al (2 at 2.59 and 2 at 2.76 Å) and 7 Pd (2 at 2.73, 3 at 2.86 and 2 at 2.88 Å)", "Pd3": "2 Ga at 2.52 Å, 4 Al at 2.58 to 2.89 Å and 7 Pd at 2.85 to 3.03 Å", "Ga": "8 Pd (2 at 2.51, 4 at 2.52 and 2 at 2.71 Å) [cube]", "Al": "10 Pd at 2.58 to 2.89 Å"}, "shortest_distances_of_other_pairs_Å": {"Ga–Al": 3.12, "Al–Al": 3.49}, "lowest_mixture_of_other_formulas": [{"formula": "Pd2Al", "space_group": "Pnma", "share_of_atoms": 0.75, "formation_energy_eV_per_atom": -0.828, "structure_is_from": "the Materials Project"}, {"formula": "PdGa", "space_group": "P2_13", "share_of_atoms": 0.25, "formation_energy_eV_per_atom": -0.656, "structure_is_from": "the Materials Project"}], "energy_above_that_mixture_meV_per_atom": 6}, "structure": {"cell": {"a": 5.411, "b": 10.541, "c": 4.031}, "sites": [["Pd", "2a", 0, 0, 0], ["Pd", "4g", 0.0943, 0.2667, 0], ["Pd", "4h", 0.1892, 0.6062, 0.5], ["Ga", "2c", 0, 0.5, 0], ["Al", "4h", 0.1594, 0.8559, 0.5]], "relaxed_in": "r²SCAN", "before_relaxation": {"source": "a calculated one from the Alexandria database", "space_group": "Pbam", "cell": {"a": 5.482, "b": 10.668, "c": 4.038}, "sites": [["Pd", "2a", 0, 0, 0], ["Pd", "4g", 0.0889, 0.266, 0], ["Pd", "4h", 0.1927, 0.6065, 0.5], ["Ga", "2c", 0, 0.5, 0], ["Al", "4h", 0.1613, 0.8554, 0.5]]}}, "notes_on_the_results": {"notes": ["The relaxed crystal is itself among the listed phases, one from Alexandria.", "No lower state came from starting with parallel spins."]}, "run_times": {"relaxation_and_ground_state": ["The learned potential PET-MAD, first guess at the structure, which DFT may not use (16 atoms): 11 s on 4 vCPUs (AMD EPYC).", "r²SCAN single point, 2 runs (16 atoms): 20 s (140 k-points, light settings) and 23 s (48 k-points, spin-polarised) on 4 vCPUs (AMD EPYC).", "r²SCAN single point, 3 runs (16 atoms): from 11 s to 14 s (both of those: 140 k-points, spin-polarised, light settings) on 16 vCPUs (AMD EPYC), summing to 38 s.", "r²SCAN relaxation (16 atoms, 180 k-points, 5 steps): 16 s on 16 vCPUs (AMD EPYC).", "r²SCAN single point with band energies (16 atoms, 192 k-points, bands at 183 k-points): 25 s on 16 vCPUs (AMD EPYC).", "Together these used 25 vCPU-minutes."]}}